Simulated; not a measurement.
{"material": "amorphous SiO₂/largely crystalline HfO₂ with an oxide layer of 50% W and 50% Zr", "family": "dipole layers between amorphous silica and largely crystalline hafnia", "design": {"dopant": "W", "codopant": "Zr", "share": 50}, "added_cations_1e14_per_cm2": {"W": 3.63, "Zr": 3.63}, "method": "Learned potentials made this structure. NEP89 quenched the two films, and PET-MAD relaxed them, and then, with every mass set to 25 u, melted the middle of the stack at 5000 K, held it at 3200 K for 4.5 ps, cooled it to 1400 K in 9 ps and then to 100 K, and relaxed it. r²SCAN at 500 eV (PAW, Γ point, dipole correction) then relaxed it for up to 12 steps, towards 0.12 eV/Å. Atoms tagged 0 stayed where the potentials put them, and those tagged 2 moved as one body. The undoped stacks' and crystalline oxides' values were calculated beforehand in the DFT code, with the same PAW files. A threshold shift is the vacuum step of a blank, which is the same stack with a layer of HfO₂, less this stack's.", "check_against_measurements": "This method missed its check: for six elements, differences between mean shifts were 0.32 V off, where 0.25 was allowed and predicting no change gives 0.44. That supports a large change's direction, and not its size. The other quantities are unchecked. No measured shift was compared for W. No measured shift was compared for Zr.", "limits": "There is no silicon channel, gate metal or fixed charge, and the layer was put at the interface by hand. The potentials have no explicit long-range electrostatics. PET-MAD's energies favour large dipoles more than r²SCAN's do, so it probably exaggerates differences between layers. The slab's free faces can set its gap. The melt's height is fixed by an assumed volume for each oxide, which the added thickness mostly repeats.", "note": "This is one small glass. Its step scatters from glass to glass by 0.6 to 1.2 V, depending on the layer, so only the mean of many is a prediction. A state's shares are as the DFT code divides it among the atoms, and another division would give other shares.", "zero_of_the_shifts": "The blank only adds HfO₂ to HfO₂, which should shift nothing, yet its vacuum step lies 0.26 ± 0.05 V from that of the stack with no layer, for an unknown cause. So the zero of these shifts is unsure by about that much, and those from the blank were mostly more negative than the measured ones. This layer's mean shift is negative from the blank and positive from the stack with no layer, so the calculation doesn't show which way it moves a threshold.", "threshold_shift_of_all_cells_V": {"mean": -0.053, "standard_error": 0.065, "cells": 128, "mean_from_the_stack_with_no_layer": 0.211}, "r2SCAN": {"vacuum_step_hafnia_less_silica_eV": -1.459, "slab_gap_eV": 3.547, "highest_filled_state_shares": {"O": 0.94, "Si": 0.0, "Hf": 0.02, "W": 0.01, "Zr": 0.03}, "lowest_empty_state_shares": {"O": 0.37, "Si": 0.0, "Hf": 0.1, "W": 0.51, "Zr": 0.02}, "threshold_shift_V": 0.169, "largest_force_left_eV_per_angstrom": 0.104, "dopants": {"W": {"effective_coordination_number": 4.56, "oxygen_bond_angstrom": 1.838, "share_of_its_oxygens_on_Si": 0.16, "share_of_its_oxygens_on_Hf": 0.42}, "Zr": {"effective_coordination_number": 4.88, "oxygen_bond_angstrom": 2.069, "share_of_its_oxygens_on_Si": 0.26, "share_of_its_oxygens_on_Hf": 0.42}}, "Si_O_Si_bridges": 43, "oxygens_on_one_Si": 10, "O_O_bonds": 0}, "structure_from_the_learned_potentials": {"cell_angstrom": [10.5, 10.5, 30.0], "elements": "O Si O Si O O O Si Si Si Si O O O O O O O Si O O O O O O O O Si Si O O O Si Si Si Si O O O O O Si O Si Si O O Si O O O Si Si Si O O Si O O O O O O O O O O Si Si O O Si O O O Hf Hf O O O O Hf Hf O O Hf O O O Hf Hf O Hf O O O O O O Hf Hf Hf O Hf Hf O O O O O O O O O Hf Hf Hf O O O O Hf Hf O O O Hf O O Hf O Hf Hf O Hf O O O O Hf O O O O W O W O O O O Zr O Zr O W O O Zr O O O O O O O O Zr W O O O", "tags": "0001110010001000011100110010001011000011000011100001111111001111101111101221112211222212211111211122221112111111111222212222221111212121221222221111111111111111111111111111", "positions_angstrom": [[5.39, 8.342, 5.838], [2.246, 3.444, 5.922], [2.34, 6.485, 7.906], [3.747, 7.81, 10.874], [0.861, 4.639, 11.577], [6.479, 9.589, 12.927], [1.194, 2.421, 5.204], [0.856, 8.887, 6.42], [7.5, 4.576, 10.053], [4.861, 2.137, 6.536], [2.404, 6.354, 6.277], [0.125, 1.775, 7.529], [9.72, 8.95, 10.302], [1.341, 10.381, 5.983], [5.27, 7.155, 8.153], [6.27, 3.005, 6.548], [5.158, 4.375, 8.397], [2.09, 1.964, 9.546], [2.126, 8.471, 13.374], [10.484, 2.74, 13.709], [3.773, 2.955, 5.629], [7.704, 4.504, 8.432], [9.051, 10.037, 12.559], [3.824, 6.227, 10.512], [3.962, 6.274, 5.908], [1.108, 8.76, 8.018], [2.492, 8.27, 9.97], [6.443, 4.4, 7.401], [5.823, 9.786, 6.452], [7.312, 9.922, 5.863], [7.52, 10.302, 10.446], [1.628, 7.661, 5.682], [4.736, 5.051, 9.862], [5.968, 2.364, 11.602], [0.986, 2.712, 8.509], [5.941, 8.342, 9.009], [6.418, 5.698, 6.409], [5.719, 9.681, 8.08], [3.43, 8.264, 12.394], [9.051, 7.419, 12.542], [4.353, 1.982, 8.087], [0.433, 1.247, 6.026], [5.031, 0.62, 5.978], [8.786, 10.09, 6.415], [9.825, 8.742, 11.936], [5.148, 8.485, 10.399], [2.052, 7.176, 14.308], [1.553, 7.498, 8.919], [9.752, 8.802, 6.152], [9.444, 0.815, 5.564], [1.853, 4.984, 5.587], [1.925, 0.119, 15.698], [10.484, 5.079, 10.266], [6.101, 10.045, 14.454], [8.281, 5.301, 15.742], [2.109, 9.803, 14.288], [7.548, 10.45, 12.067], [3.794, 3.787, 10.248], [0.121, 3.906, 9.156], [8.699, 10.322, 8.031], [7.548, 8.129, 9.089], [6.217, 5.516, 10.427], [4.802, 1.578, 10.697], [8.906, 5.117, 10.643], [0.851, 8.627, 12.369], [2.088, 3.343, 7.521], [0.484, 6.515, 9.685], [8.448, 9.459, 9.408], [3.745, 2.277, 9.594], [6.961, 3.143, 10.563], [7.126, 1.468, 12.363], [5.295, 6.881, 6.552], [3.82, 0.394, 20.313], [7.786, 0.561, 24.792], [7.458, 9.311, 22.978], [4.753, 6.008, 20.652], [5.008, 9.377, 20.618], [0.864, 9.099, 19.01], [10.227, 0.566, 24.741], [4.93, 9.317, 22.782], [6.189, 2.328, 19.198], [10.184, 2.287, 20.631], [1.096, 4.061, 23.267], [2.535, 4.059, 24.794], [4.976, 7.565, 24.74], [8.932, 5.811, 24.367], [2.543, 4.528, 17.532], [7.786, 4.061, 24.796], [2.209, 2.311, 22.979], [7.502, 0.711, 19.247], [7.345, 7.454, 19.012], [5.831, 4.104, 21.106], [9.111, 9.411, 16.298], [0.826, 0.63, 21.17], [2.536, 0.56, 24.793], [5.312, 0.932, 14.515], [3.795, 7.26, 16.842], [8.732, 4.147, 20.962], [7.458, 2.312, 22.98], [3.681, 5.81, 24.368], [3.682, 9.309, 24.367], [6.346, 4.062, 23.268], [2.373, 4.257, 14.613], [9.959, 5.918, 20.68], [10.351, 9.292, 20.641], [2.208, 9.311, 22.979], [0.776, 7.493, 21.214], [3.289, 3.061, 19.808], [2.936, 5.516, 20.091], [0.854, 4.022, 21.101], [6.254, 0.585, 21.142], [4.576, 5.896, 14.932], [6.922, 7.124, 14.487], [8.866, 8.01, 17.738], [4.768, 2.085, 20.674], [1.095, 0.561, 23.268], [8.932, 2.311, 24.369], [10.227, 4.066, 24.738], [10.181, 2.318, 22.783], [6.07, 7.551, 21.113], [7.787, 7.561, 24.793], [1.096, 7.561, 23.265], [8.931, 9.311, 24.368], [2.536, 7.559, 24.791], [10.18, 9.32, 22.782], [10.18, 5.82, 22.782], [2.427, 8.26, 18.133], [1.186, 6.954, 17.018], [6.514, 9.387, 19.147], [9.799, 6.031, 17.143], [2.208, 5.809, 22.979], [7.324, 4.077, 19.584], [6.346, 7.561, 23.267], [8.677, 0.31, 17.68], [6.345, 0.56, 23.267], [8.96, 0.446, 20.511], [7.459, 5.81, 22.981], [10.227, 7.566, 24.738], [8.311, 2.444, 15.865], [3.681, 2.31, 24.369], [4.931, 2.316, 22.785], [4.976, 4.065, 24.74], [4.977, 0.562, 24.739], [4.93, 5.819, 22.784], [1.977, 4.184, 19.164], [8.846, 7.689, 20.432], [8.871, 6.245, 14.019], [0.269, 0.301, 16.063], [5.417, 3.485, 15.602], [2.531, 2.571, 12.752], [0.806, 2.637, 18.915], [7.198, 3.698, 14.865], [10.348, 4.118, 16.801], [2.598, 5.998, 15.791], [3.862, 7.982, 19.691], [5.531, 7.268, 15.594], [5.011, 8.946, 15.041], [10.433, 5.424, 13.94], [4.082, 2.522, 14.443], [7.469, 9.893, 15.342], [7.842, 4.907, 13.301], [2.572, 9.771, 16.919], [6.081, 5.738, 19.207], [8.722, 2.571, 18.909], [8.519, 5.624, 18.763], [0.52, 5.522, 19.027], [9.515, 7.524, 15.348], [9.837, 2.248, 17.084], [1.272, 3.735, 13.189], [5.366, 3.178, 12.868], [6.43, 7.251, 17.135], [2.632, 1.55, 15.516]]}, "structure_after_r2SCAN": {"cell_angstrom": [10.5, 10.5, 30.0], "elements": "O Si O Si O O O Si Si Si Si O O O O O O O Si O O O O O O O O Si Si O O O Si Si Si Si O O O O O Si O Si Si O O Si O O O Si Si Si O O Si O O O O O O O O O O Si Si O O Si O O O Hf Hf O O O O Hf Hf O O Hf O O O Hf Hf O Hf O O O O O O Hf Hf Hf O Hf Hf O O O O O O O O O Hf Hf Hf O O O O Hf Hf O O O Hf O O Hf O Hf Hf O Hf O O O O Hf O O O O W O W O O O O Zr O Zr O W O O Zr O O O O O O O O Zr W O O O", "tags": "0001110010001000011100110010001011000011000011100001111111001111101111101221112211222212211111211122221112111111111222212222221111212121221222221111111111111111111111111111", "positions_angstrom": [[5.39, 8.342, 5.838], [2.246, 3.444, 5.922], [2.34, 6.485, 7.906], [3.751, 7.79, 10.847], [0.874, 4.63, 11.503], [6.324, 9.548, 12.74], [1.194, 2.421, 5.204], [0.856, 8.887, 6.42], [7.493, 4.55, 10.053], [4.861, 2.137, 6.536], [2.404, 6.354, 6.277], [0.125, 1.775, 7.529], [9.697, 8.958, 10.249], [1.341, 10.381, 5.983], [5.27, 7.155, 8.153], [6.27, 3.005, 6.548], [5.158, 4.375, 8.397], [2.085, 1.958, 9.54], [2.029, 8.383, 13.251], [10.376, 2.555, 13.473], [3.773, 2.955, 5.629], [7.704, 4.504, 8.432], [8.956, 9.922, 12.561], [3.821, 6.209, 10.492], [3.962, 6.274, 5.908], [1.108, 8.76, 8.018], [2.518, 8.272, 9.936], [6.443, 4.4, 7.401], [5.823, 9.786, 6.452], [7.312, 9.922, 5.863], [7.507, 10.328, 10.404], [1.628, 7.661, 5.682], [4.737, 5.031, 9.861], [5.967, 2.322, 11.575], [0.986, 2.712, 8.509], [5.941, 8.342, 9.009], [6.418, 5.698, 6.409], [5.719, 9.681, 8.08], [3.389, 8.228, 12.352], [8.945, 7.324, 12.355], [4.353, 1.982, 8.087], [0.433, 1.247, 6.026], [5.031, 0.62, 5.978], [8.786, 10.09, 6.415], [9.742, 8.667, 11.859], [5.154, 8.469, 10.398], [1.902, 7.043, 14.104], [1.553, 7.498, 8.919], [9.752, 8.802, 6.152], [9.444, 0.815, 5.564], [1.853, 4.984, 5.587], [1.724, 0.023, 15.55], [10.47, 5.094, 10.227], [5.877, 9.918, 14.265], [8.026, 5.197, 15.46], [1.974, 9.712, 14.158], [7.49, 10.406, 12.024], [3.806, 3.764, 10.25], [0.121, 3.906, 9.156], [8.699, 10.322, 8.031], [7.541, 8.124, 9.076], [6.212, 5.483, 10.438], [4.794, 1.549, 10.689], [8.902, 5.104, 10.617], [0.772, 8.533, 12.242], [2.088, 3.343, 7.521], [0.464, 6.535, 9.674], [8.426, 9.464, 9.382], [3.738, 2.26, 9.588], [6.968, 3.103, 10.549], [7.113, 1.43, 12.37], [5.295, 6.881, 6.552], [3.558, 0.272, 19.949], [7.496, 0.439, 24.442], [7.167, 9.189, 22.628], [4.47, 5.894, 20.31], [4.746, 9.269, 20.279], [0.555, 8.953, 18.662], [9.936, 0.444, 24.391], [4.639, 9.196, 22.432], [5.904, 2.211, 18.849], [9.891, 2.149, 20.282], [0.805, 3.939, 22.917], [2.244, 3.938, 24.444], [4.686, 7.444, 24.39], [8.641, 5.689, 24.017], [2.303, 4.368, 17.251], [7.495, 3.939, 24.446], [1.918, 2.189, 22.63], [7.215, 0.601, 18.883], [7.064, 7.338, 18.73], [5.55, 3.977, 20.766], [8.906, 9.268, 16.05], [0.531, 0.505, 20.818], [2.245, 0.438, 24.443], [5.078, 0.798, 14.338], [3.584, 7.155, 16.6], [8.439, 4.018, 20.641], [7.168, 2.191, 22.63], [3.39, 5.689, 24.018], [3.391, 9.188, 24.017], [6.055, 3.941, 22.919], [2.206, 4.098, 14.485], [9.666, 5.803, 20.348], [10.054, 9.167, 20.292], [1.917, 9.189, 22.629], [0.494, 7.368, 20.861], [2.977, 2.926, 19.537], [2.65, 5.409, 19.744], [0.572, 3.896, 20.757], [5.983, 0.466, 20.798], [4.398, 5.714, 14.712], [6.703, 7.007, 14.164], [8.622, 7.911, 17.494], [4.498, 1.964, 20.321], [0.804, 0.439, 22.918], [8.641, 2.19, 24.019], [9.936, 3.945, 24.388], [9.89, 2.196, 22.433], [5.809, 7.433, 20.764], [7.496, 7.439, 24.443], [0.805, 7.44, 22.915], [8.641, 9.189, 24.018], [2.245, 7.438, 24.442], [9.889, 9.198, 22.432], [9.889, 5.698, 22.432], [2.174, 8.115, 17.881], [0.964, 6.818, 16.757], [6.237, 9.27, 18.796], [9.547, 5.908, 16.867], [1.918, 5.688, 22.629], [7.047, 3.958, 19.257], [6.055, 7.439, 22.918], [8.431, 0.223, 17.355], [6.054, 0.439, 22.917], [8.664, 0.322, 20.154], [7.168, 5.688, 22.631], [9.936, 7.444, 24.388], [8.081, 2.328, 15.492], [3.39, 2.188, 24.019], [4.64, 2.195, 22.435], [4.685, 3.943, 24.39], [4.686, 0.441, 24.39], [4.639, 5.698, 22.434], [1.688, 4.049, 18.871], [8.558, 7.574, 20.144], [8.688, 6.092, 13.78], [0.068, 0.185, 15.833], [5.202, 3.33, 15.5], [2.463, 2.463, 12.598], [0.52, 2.5, 18.578], [6.904, 3.569, 14.562], [10.068, 4.005, 16.506], [2.421, 5.873, 15.596], [3.587, 7.839, 19.425], [5.342, 7.126, 15.298], [4.779, 8.809, 14.798], [10.245, 5.258, 13.77], [3.88, 2.394, 14.347], [7.221, 9.728, 15.162], [7.668, 4.792, 13.024], [2.381, 9.683, 16.762], [5.797, 5.615, 18.878], [8.437, 2.459, 18.579], [8.251, 5.522, 18.48], [0.238, 5.39, 18.706], [9.296, 7.394, 15.113], [9.578, 2.124, 16.751], [1.164, 3.594, 13.041], [5.378, 3.131, 12.864], [6.236, 7.08, 16.828], [2.413, 1.469, 15.401]]}, "run_times": ["melt and quench of 2 cells with the learned potential PET-MAD, 64 runs (172 atoms): 2,809 to 6,011 s each on 4 vCPUs (AMD EPYC, Intel Xeon).", "r²SCAN relaxation, 128 runs (172 atoms): 131 to 934 s each on 16 vCPUs (AMD EPYC, Intel Xeon).", "HSE06 single point, 4 runs (172 atoms): 763 to 1,164 s each on 16 vCPUs (Intel Xeon)."]}